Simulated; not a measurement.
{"material": "amorphous As₁₇Sb₁₃Se₄₄Te₂₆", "nominal_atomic_percent": {"As": 17.0, "Sb": 13.0, "Se": 44.0, "Te": 26.0}, "how_its_cells_were_made": "A learned potential (a NEP) cooled 6 melts of about 100 atoms (starting temperature 1200 K) at 0.7 K/ps, under 0.3 GPa, and another, PET-MAD, annealed them. VASP, in r²SCAN+rVV10 without spin, then relaxed each glass's atoms and volume at 0 K. The melts were cooled under a load, which was chosen to bring six trial glasses near their measured densities. So fast a quench leaves more disorder than a real glass has, and the composition may really crystallise or unmix.", "cell": "Number 6 of 6. One cell's values scatter about the glass's.", "atoms_in_the_cell": {"As": 17, "Sb": 13, "Se": 44, "Te": 26}, "structure": {"method": "A learned potential's quench, last relaxed in r²SCAN+rVV10 by our DFT code.", "cubic_cell_side_angstrom": 14.624, "positions_angstrom": {"As": [[12.49, 11.18, 8.2], [9.49, 7.28, 3.3], [8.28, 4.01, 4.15], [9.65, 9.5, 8.81], [1.6, 0.62, 10.95], [0.78, 0.56, 7.43], [12.51, 13.81, 4.82], [9.55, 13.54, 2.55], [3.05, 7.53, 11.25], [4.86, 13.76, 2.3], [10.3, 12.96, 10.91], [3.73, 5.67, 8.09], [3.57, 2.15, 10.51], [7.84, 9.91, 5.61], [9.57, 9.88, 12.42], [1.56, 4.96, 5.22], [6.06, 2.57, 6.02]], "Sb": [[4.41, 0.62, 13.52], [4.95, 9.04, 8.1], [8.84, 0.78, 12.76], [13.77, 4.92, 1.04], [4.27, 4.95, 13.76], [11.47, 10.46, 1.74], [11.76, 1.89, 1.82], [4.77, 3.11, 2.65], [5.16, 13.66, 6.97], [4.97, 11.44, 10.9], [0.47, 11.86, 0.66], [1.01, 8.17, 1.13], [12.43, 5.35, 5.46]], "Se": [[9.25, 0.99, 1.28], [8.3, 11.79, 11.77], [3.07, 4.67, 1.41], [2.78, 3.67, 7.02], [13.18, 14.45, 8.07], [2.44, 13.72, 12.6], [9.01, 0.18, 10.12], [6.65, 10.75, 9.02], [6.96, 13.19, 5.06], [6.51, 1.13, 7.84], [5.44, 0.76, 11.08], [0.03, 6.25, 6.59], [7.57, 8.74, 3.57], [3.49, 8.23, 1.97], [3.09, 10.4, 9.43], [12.0, 8.86, 8.52], [3.26, 0.8, 1.65], [13.34, 2.85, 5.76], [2.21, 6.53, 13.28], [2.01, 10.31, 13.68], [5.46, 9.48, 12.61], [7.82, 4.19, 6.55], [3.64, 0.14, 5.28], [3.29, 11.94, 2.58], [8.06, 8.86, 14.01], [9.24, 11.7, 1.04], [11.05, 14.05, 12.92], [7.43, 1.73, 4.15], [2.16, 13.98, 8.99], [2.81, 3.04, 12.64], [6.23, 2.92, 0.45], [13.03, 2.31, 13.65], [12.02, 13.4, 2.49], [9.13, 8.16, 10.74], [10.05, 3.06, 12.72], [14.43, 6.57, 2.93], [12.8, 11.11, 14.17], [11.27, 5.39, 7.87], [11.23, 8.24, 4.48], [0.23, 10.2, 2.62], [6.36, 5.27, 3.38], [2.01, 5.92, 9.78], [3.33, 6.51, 4.84], [11.36, 4.47, 1.94]], "Te": [[4.16, 10.37, 0.65], [10.23, 7.96, 0.66], [10.47, 3.07, 8.45], [13.92, 4.09, 11.75], [12.83, 8.17, 12.97], [4.35, 10.22, 5.57], [5.98, 13.06, 14.55], [0.15, 9.28, 11.21], [8.29, 7.87, 7.24], [0.45, 1.23, 0.1], [5.61, 4.57, 9.55], [9.07, 13.33, 6.5], [0.43, 3.01, 8.64], [10.25, 10.97, 5.4], [7.51, 5.18, 0.59], [0.3, 14.21, 3.9], [11.3, 1.66, 4.77], [13.95, 11.73, 10.35], [8.1, 4.7, 12.49], [5.68, 7.02, 10.99], [1.58, 12.6, 5.78], [12.69, 1.88, 9.81], [0.19, 2.69, 2.48], [2.08, 8.63, 5.81], [11.95, 5.99, 11.51], [14.13, 10.65, 6.16]]}}, "density": {"method": "The volume that VASP's r²SCAN+rVV10 gave after the learned potential's quench.", "known_error": "It was about 4% under the measured density in 32 chalcogenide glasses and films.", "g_per_cm3": 5.12}, "thermal_conductivity": {"method": "Calculated by the harmonic theory of Allen and Feldman, in r²SCAN+rVV10 without spin, by our plane-wave PAW DFT code. That relaxed the cell's atoms again at its volume, to 0.003 eV/Å, and found its force constants by perturbation theory, at 300 eV and Γ. They were interpolated to 4×4×4 wavevectors, with the long-ranged forces of the Born charges. A mode's diffusivity sums its couplings to the others by the heat flux, and we gave that sum's delta function a Gaussian's standard deviation of 0.32 meV, which is four spacings of the lower half of the modes. The modes have Bose–Einstein statistics, and the structure is frozen at every temperature. Anharmonicity, the long free paths of sound waves, any electrons' heat and a film's interfaces are left out.", "known_error": "It usually reads low, and it failed its check on changes. For about 35 chalcogenide glasses and films at room temperature, it gave a median of about 0.75 of the measured value, and 0.6 to 1.15 for eight in ten. Most bulk selenides read about 0.7, as did Ge₂Sb₂Te₅, the best-measured film, while one laboratory's films and two Te-rich glasses mostly read high. It followed the changes among bulk Ge–Ga–Se glasses, but among like tellurides it did worse than assuming none. Other temperatures are unchecked, and many such glasses soften or crystallise below 600 K.", "cautions": ["Some of these results are doubtful; see the notes after them."], "at_300_k_w_per_m_k": 0.141, "along_x_y_and_z_at_300_k_w_per_m_k": [0.123, 0.147, 0.153], "by_temperature_w_per_m_k": {"100 K": 0.131, "150 K": 0.137, "200 K": 0.139, "250 K": 0.14, "300 K": 0.141, "400 K": 0.141, "500 K": 0.142, "600 K": 0.142}, "notes_on_the_results": {"cautions": ["In this cell, some interpolated modes away from Γ are imaginary, and are left out."]}}, "run_times": ["r²SCAN+rVV10 relaxation, perturbation theory with a field and Allen–Feldman sums in our DFT code (100 atoms): 1,087 s on 16 vCPUs (AMD EPYC)."]}